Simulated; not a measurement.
{"formula": "CeRuSi3", "space_group": "I4mm", "property": "altermagnetism and spin splitting", "method": {"name": "r²SCAN", "program": "dft", "known_error": "Its classing of a given order agreed with a second analysis for all 137 antiferromagnets in our tests, so it is as sure as the calculated order and structure."}, "notes": ["In the calculated order, spins are opposed in half of the Ce–Ce pairs at 4.19 Å and in 3/4 at 5.79 Å. The real crystal's pattern can be another.", "The remaining notes are on the crystal's structure and ground state.", "r²SCAN leaves the 4f electron of trivalent Ce at the Fermi level, which can make an insulator a metal. A partly filled 4f shell has several states in r²SCAN, and a calculation can end in one that is up to 0.1 eV per atom above the lowest.", "r²SCAN can give a metal moments that are too large, or that the real one lacks, and can choose the wrong order."], "caution": "The crystal's structure or ground state is in some doubt; see the notes after the results.", "structure": {"cell": {"a": 4.193, "c": 9.95}, "sites": [["Ce", "2a", 0, 0, 0], ["Ru", "2a", 0, 0, 0.34], ["Si", "2a", 0, 0, 0.5752], ["Si", "4b", 0, 0.5, 0.2328]], "relaxed_in": "r²SCAN", "starting_structure": "a calculated one from the Materials Project"}, "values": {"is_altermagnet": false, "largest_spin_moment_within_a_sphere_μB": 0.7}, "ground_state": {"method": "r²SCAN", "program": "dft", "energy_above_hull_meV_per_atom": 0, "magnetic_order": "antiferromagnetic", "kind_of_order_is_decided_in_this_method": false}, "notes_on_the_results": {"notes": ["It isn't an altermagnet, since a translation takes one spin's atoms to the other's, which makes the two spins' bands the same at every k-point. None of the orders that were searched is one.", "The remaining notes are on the crystal's structure and ground state.", "The magnetic order is undecided, since the lowest states are too close to rank with confidence."]}}